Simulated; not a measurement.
{"formula": "ZrPdCuSi2", "space_group": "I-4m2", "property": "dilute substitutional solute", "of": {"solute": "B", "on_the_site_of": "Si"}, "method": {"name": "r²SCAN supercell, relaxed in a fixed cell and corrected for its strain", "program": "dft", "known_error": "In pure non-magnetic metals, plain r²SCAN missed 22 measured heats of solution by 0.13 eV on average and up to 0.5, 32 changes of volume by 0.6 Å³ and up to 3.8, with transition metals' the worst, and 18 bindings with a vacancy by 0.07 eV and up to 0.2, and all three heats at saturation were 0.3 to 0.7 eV too high; no compound was checked."}, "notes": ["One atom of B took the place of one of Si in a supercell of 60 atoms that repeats every 10.3 Å, and the atoms were relaxed in the fixed cell."], "structure": {"cell": {"a": 3.811, "c": 10.333}, "sites": [["Zr", "2a", 0, 0, 0], ["Pd", "2c", 0, 0.5, 0.25], ["Cu", "2d", 0, 0.5, 0.75], ["Si", "4e", 0, 0, 0.3894]], "relaxed_in": "r²SCAN", "starting_structure": "a guess, made by putting other elements into another crystal's structure, and relaxing or resizing it with learned potentials"}, "values": {"replaces": "Si", "heat_of_solution_from_its_element_eV": 0.57, "chemical_potential_of_the_replaced_atom_for_that_heat_from_its_element_eV": -0.35, "heat_of_solution_at_saturation_eV": 1.2, "change_of_volume_Å3_per_solute_atom": -8.5}, "ground_state": {"method": "r²SCAN", "program": "dft", "energy_above_hull_meV_per_atom": 0, "magnetic_order": "none"}, "notes_on_the_results": {"notes": ["Its heat of solution on Si is 0.57 eV, counted from α-rhombohedral B (space group R-3m). That is for the growth of the host that favours the solute most, with a chemical potential, counted from the element at 0 K, of −0.35 eV for Si, in equilibrium with solid Pd₂Si from the Materials Project, solid ZrPdSi from the Materials Project and solid ZrCu₄Si₂ from Alexandria. At saturation the heat on Si is 1.20 eV, with chemical potentials, counted from the elements at 0 K, of −0.63 eV for B and −0.35 eV for Si, in equilibrium with solid Pd₂Si from the Materials Project, solid ZrPdSi from the Materials Project, solid ZrB₂ from the Materials Project and solid ZrCu₄Si₂ from Alexandria. That heat depends on how stable solid ZrCu₄Si₂ really is, for which only a predicted structure was used. The higher the heat at saturation, the less dissolves there. The other elements' sites weren't calculated, and may be cheaper.", "Relaxing moves the nearest atoms: 1 Si by 0.17 Å inwards; 2 Pd by 0.12 Å inwards; 2 Cu by 0.18 Å inwards. The B ends 0.07 Å off the site, and as nearest neighbours has 1 Si at 2.05 Å, 2 Cu at 2.25 Å and 2 Pd at 2.31 Å. By the cell's stress and the host's bulk modulus, each atom of B would shrink the crystal by 8.5 Å³, or 56% of a mean atom's volume. For the fixed cell's strain, 0.03 eV has been taken off its energy there. This state has no moments, and no run started with one on the solute.", "No site between the atoms was calculated, and B usually prefers one in a metal. The cell was relaxed again after the B had been pushed 0.3 Å off its place, so that no symmetry could hold it. That gained no more than 0.02 eV. A lower form may still have been missed. Zero-point motion and the entropy of vibrations are left out."]}, "run_times": {"this_property": ["Choice of a supercell: 2 s on 16 vCPUs (AMD EPYC).", "r²SCAN single point, 5 runs: from 31 s (5 atoms, 2,160 k-points) to 3.4 min (60 atoms, 180 k-points) on 16 vCPUs (Intel Xeon), summing to 6.0 min.", "r²SCAN relaxation in a fixed cell, 3 runs (60 atoms, 16 k-points): from 33 s (4 steps) to 76 s (5 steps) on 16 vCPUs (Intel Xeon), summing to 3.0 min.", "Together these used 2.4 vCPU-hours.", "Its runs, timed or not, include those on the perfect crystal, but not any shared ones behind its elements' energies and its competing phases."]}}